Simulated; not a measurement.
{"formula": "Zr3Cu2Au", "space_group": "P4mm", "property": "electric field gradients and quadrupole couplings", "method": {"name": "r²SCAN", "program": "dft", "known_error": "These runs use the DFT code's usual PAW data, as the ground state did."}, "notes": ["The gradients are for atoms at rest. Vzz is the tensor's principal value of largest size. A coupling is the size of eQVzz/h, for the isotope's tabulated quadrupole moment Q (Stone, IAEA, INDC(NDS)-0833, 2021). A site's number counts its element's sites in the structure's order.", "Spin–orbit coupling is left out, which can move the gradients at and beside Au. In our tests it moved some heavy elements' by next to nothing, and Bi's in Bi₂Se₃ by over half.", "The gradients are those of the magnetic state, whose order, uneven filling of the orbitals or slight distortion can give a site a gradient or an asymmetry that the structure's symmetry forbids. Where it makes a site's atoms differ, the largest is given. An NQR line leaves out the hyperfine field of that order, which would split it.", "The remaining notes are on the crystal's structure and ground state.", "r²SCAN can give a metal moments that are too large, or that the real one lacks, and can choose the wrong order."], "caution": "The crystal's structure or ground state is in some doubt; see the notes after the results.", "structure": {"cell": {"a": 3.349, "c": 9.777}, "sites": [["Zr", "1a", 0, 0, 0], ["Zr", "1a", 0, 0, 0.3312], ["Zr", "1b", 0.5, 0.5, 0.5383], ["Cu", "1a", 0, 0, 0.6945], ["Cu", "1b", 0.5, 0.5, 0.1678], ["Au", "1b", 0.5, 0.5, 0.8356]], "relaxed_in": "r²SCAN", "starting_structure": "a calculated one from the Open Quantum Materials Database"}, "values": {"sites": {"Zr1": {"Vzz_1e21_V_per_m2": 2.99, "asymmetry": 0.0, "isotope": "91Zr", "quadrupole_coupling_size_MHz": 12.7, "highest_NQR_line_MHz": 3.82}, "Zr2": {"Vzz_1e21_V_per_m2": 2.91, "asymmetry": 0.0, "isotope": "91Zr", "quadrupole_coupling_size_MHz": 12.4, "highest_NQR_line_MHz": 3.72}, "Zr3": {"Vzz_1e21_V_per_m2": 2.56, "asymmetry": 0.0, "isotope": "91Zr", "quadrupole_coupling_size_MHz": 10.9, "highest_NQR_line_MHz": 3.27}, "Cu1": {"Vzz_1e21_V_per_m2": -2.37, "asymmetry": 0.0, "isotope": "63Cu", "quadrupole_coupling_size_MHz": 12.6, "highest_NQR_line_MHz": 6.3}, "Cu2": {"Vzz_1e21_V_per_m2": -0.87, "asymmetry": 0.0, "isotope": "63Cu", "quadrupole_coupling_size_MHz": 4.6, "highest_NQR_line_MHz": 2.3}, "Au": {"Vzz_1e21_V_per_m2": -8.05, "asymmetry": 0.0, "Vzz_axis": "along c (towards a neighbouring Zr)", "isotope": "197Au", "quadrupole_coupling_size_MHz": 106, "highest_NQR_line_MHz": 53.2}}}, "ground_state": {"method": "r²SCAN", "program": "dft", "energy_above_hull_meV_per_atom": 71, "magnetic_order": "antiferromagnetic", "kind_of_order_is_decided_in_this_method": false}, "notes_on_the_results": {"notes": ["By Löwdin's projections in the DFT code, Au's d orbitals hold 9.57 electrons, and dxy + dx²−y² − (dxz + dyz)/2 − dz² is +0.05, with z along the axis of Vzz. These counts move charge from anions to cations, so they compare only between sites with like neighbours, and to about 0.03 electron. A positive imbalance makes Vzz more positive, but uneven p orbitals, which aren't counted, often outweigh it.", "The gradient at Au is less sure than the known error says. Those of linear gold(I) were 11 to 38% too small, and those of square-planar gold(III) up to 1.9 mm/s off, most of all where the measured one is near zero.", "At Zr1, Zr2, Zr3, Cu1 and Cu2, a coarser mesh of k-points may change the gradient by up to a quarter, or by 0.04 × 10²¹ V/m² where it is small.", "The remaining notes are on the crystal's structure and ground state.", "The magnetic order is undecided, since the lowest states are too close to rank with confidence."]}, "run_times": {"this_property": ["r²SCAN single point with electric field gradients (12 atoms, 900 k-points, spin-polarised): 4.7 min on 16 vCPUs (Intel Xeon).", "r²SCAN single point with electric field gradients on a coarser k-mesh as a check (12 atoms, 484 k-points, spin-polarised): 4.3 min on 4 vCPUs (Intel Xeon).", "r²SCAN single point (12 atoms, 484 k-points, spin-polarised): 39 s on 16 vCPUs (AMD EPYC).", "Together these used 1.7 vCPU-hours."]}}